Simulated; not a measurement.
{"formula": "Mg4P6N12S", "space_group": "I-43m", "property": "point defect", "of": {"defect": "S vacancy"}, "method": {"name": "DD-RSH-CAM supercell at one k-point, with the atoms held where r²SCAN left them after a search in PBEsol, and corrected for its size", "program": "VASP 6.6.1, with our DFT code for the band gap and the permittivities, and pydefect 0.10.1 for the correction", "known_error": "Seven anion vacancies' levels were 0.2 eV from measured ones on average."}, "notes": ["A charge more negative than −2 would be unusual for this defect, and isn't counted.", "Each charge's spin was chosen at a k-point that splits degenerate levels, and in PBEsol unless another came close there, so a higher one may be the true one.", "The remaining notes are on the crystal's structure and ground state.", "The gap in r²SCAN is typically 20 to 30% too narrow, by our tests."], "caution": "Some of these results are doubtful; see the notes after them.", "structure": {"cell": {"a": 8.285}, "sites": [["Mg", "8c", 0.1713, 0.1713, 0.1713], ["P", "12d", 0.25, 0.5, 0], ["N", "24g", 0.1428, 0.1428, 0.4173], ["S", "2a", 0, 0, 0]], "relaxed_in": "r²SCAN", "starting_structure": "a measured one from the Crystallography Open Database"}, "values": {"host_band_gap_eV": 7.56, "stable_charges": [2, 1, 0, -1, -2], "further_charges_may_be_stable": true, "transition_levels": [{"charges": "+2/+1", "above_valence_band_eV": 3.23, "below_conduction_band_eV": 4.33}, {"charges": "+1/0", "above_valence_band_eV": 3.77, "below_conduction_band_eV": 3.79}, {"charges": "0/-1", "above_valence_band_eV": 6.37, "below_conduction_band_eV": 1.19}, {"charges": "-1/-2", "above_valence_band_eV": 6.86, "below_conduction_band_eV": 0.7}]}, "ground_state": {"method": "r²SCAN", "program": "our DFT code", "energy_above_hull_meV_per_atom": 0, "magnetic_order": "none"}, "notes_on_the_results": {"notes": ["Charges from +2 to −4 were calculated, in a supercell of 92 atoms whose images lie 11.7 Å apart. There, at one mean-value k-point, away from Γ, VASP relaxed 22 defect structures with PBEsol, and then, with r²SCAN, the best at each charge that the defect held. A relaxation stops, often at its first step in the second functional, once it is predicted to gain under 4 meV more in the first or 8 meV in the second, and that gain is counted. One that runs out of steps may have up to 50 meV left. The size correction (after Kumagai and Oba) uses a static permittivity of 7.4.", "VASP then ran DD-RSH-CAM on seven of the defect's structures and on the perfect cell, with the atoms held. Those are the states that were stable in r²SCAN or might become so, and the hybrid hasn't tested any other charge. The valence-band top is the perfect cell's highest level, moved by r²SCAN's step from its k-point to the true top, and the gap of 7.6 eV is DD-RSH-CAM's by our DFT code. DD-RSH-CAM's share of exact exchange falls from 100% at short range to 27% at long range, which is the inverse of the crystal's electronic permittivity, and is half way between at 0.4 Å.", "As the Fermi level rises through the gap, the defect's charge seems to go from +2 to +1, then 0, then −1, then −2, then −3. (+2/+1) lies 3.23 eV above the valence-band top and 4.33 eV below the conduction-band bottom. (+1/0) lies 3.77 eV above the valence-band top and 3.79 eV below the conduction-band bottom. (0/−1) lies 6.37 eV above the valence-band top and 1.19 eV below the conduction-band bottom. (−1/−2) lies 6.86 eV above the valence-band top and 0.70 eV below the conduction-band bottom. (−2/−3) isn't settled, and came out 7.27 eV above the valence-band top and 0.29 eV below the conduction-band bottom.", "Counting from the valence-band top, the study from r²SCAN's energies, in HSE06's gap of 6.4 eV, has (+2/+1) at 1.98 eV; (+1/0) at 2.69 eV; (0/−1) at 5.40 eV; (−1/−2) at 5.94 eV. That puts (+2/+1) 4.37 eV, (+1/0) 3.67 eV, (0/−1) 0.95 eV and (−1/−2) 0.41 eV below HSE06's conduction-band bottom.", "At a charge of +2, its 4 nearest Mg (at first 2.46 Å away) move about 0.45 Å outwards. At a charge of +1, with one unpaired electron and 43% of the atoms' spin on four Mg, its 4 nearest Mg (at first 2.46 Å away) move about 0.15 Å outwards. At a charge of 0, its 4 nearest Mg (at first 2.46 Å away) move about 0.1 Å inwards. At a charge of −1, with one unpaired electron and 60% of the atoms' spin on four Mg, its 4 nearest Mg (at first 2.46 Å away) move about 0.25 Å inwards. At a charge of −2, with two unpaired electrons and 60% of the atoms' spin on four Mg, its 4 nearest Mg (at first 2.46 Å away) move about 0.4 Å inwards.", "That near the conduction-band bottom, and at so high a charge, (−2/−3) may not lie in the gap at all, given the error of the correction for the cell's size. At a charge of −3 the defect has more electrons than its kind usually holds. The extra electrons may be trapped on the host's atoms beside it, and no run shows whether they would be lower if trapped far away.", "The study in r²SCAN has these doubts, which the hybrid hasn't tested. With the Fermi level at the conduction-band bottom, N on S's site and a distant vacancy of N together cost 2.7 eV less, so there this vacancy may turn into such a pair."]}, "run_times": {"this_property": ["Our DFT code, r²SCAN DFPT permittivity and Born charges with their ground state (23 atoms, 32 k-points, further k-points of its own for the field's response): 8 s on 16 vCPUs (AMD EPYC).", "Our DFT code, RPA@r²SCAN dielectric matrix at one q-point with its ground state (23 atoms, 2 k-points, 1,186 empty bands, 150 eV screening cutoff): 33 s on 16 vCPUs (AMD EPYC).", "Our DFT code, DD-RSH-CAM single point (23 atoms, 3×3×3 k-mesh): 33 s on 16 vCPUs (AMD EPYC).", "Our DFT code, DD-RSH-CAM's screened stand-in single point with band energies (23 atoms, 3×3×3 k-mesh, bands at 2 k-points): 46 s on 16 vCPUs (AMD EPYC).", "Our DFT code, r²SCAN single point (23 atoms, 32 k-points): 11 s on 4 vCPUs (AMD EPYC).", "Our DFT code, HSE06 single point with band energies (23 atoms, 3×3×3 k-mesh, bands at 2 k-points): 33 s on 16 vCPUs (AMD EPYC).", "Our DFT code, r²SCAN single point with band energies (23 atoms, 4×4×4 k-mesh, bands at 4 k-points): 13 s on 4 vCPUs (AMD EPYC).", "Our DFT code, r²SCAN DFPT Γ-point phonons, permittivity and Born charges with their ground state (23 atoms, 32 k-points, further k-points of its own for the field's response): 92 s on 16 vCPUs (Intel Xeon).", "pydefect, finite-size charge corrections, 31 runs: 2 to 3 s each on 4 vCPUs, summing to 71 s.", "Its runs, timed or not, include those on the perfect crystal, and the semilocal search for the defect's structures."]}}